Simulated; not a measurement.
{"material": "amorphous In₅₇Al₃₀Zr₁₃ oxide", "nominal_atomic_percent": {"Al": 11.7, "In": 22.22, "O": 61.01, "Zr": 5.07}, "how_its_cells_were_made": "The learned potential PET-MAD-S 1.6 cooled 6 melts of about 100 atoms (starting temperature 3400 to 3600 K) at 75 to 80 K/ps, with its pressure corrected to DFT's, to 45% of their starting temperature, and then to 300 K in a few ps. VASP, in r²SCAN+rVV10 without spin, then relaxed each glass's atoms and volume at 0 K. Springs kept the hot anions from pairing. So fast a quench leaves more disorder than a real glass has, and the composition may really crystallise or unmix.", "cell": "Number 4 of 6. One cell's values scatter about the glass's.", "atoms_in_the_cell": {"Al": 12, "In": 22, "O": 61, "Zr": 5}, "structure": {"method": "A learned potential's quench, last relaxed in r²SCAN+rVV10 by our DFT code.", "cubic_cell_side_angstrom": 10.773, "positions_angstrom": {"Al": [[1.15, 9.82, 7.83], [9.79, 9.16, 10.05], [3.05, 8.65, 0.86], [5.61, 5.37, 2.26], [8.33, 9.62, 4.06], [8.26, 6.43, 0.88], [5.67, 7.99, 2.99], [1.71, 2.79, 2.29], [1.68, 0.08, 3.21], [10.14, 5.32, 6.89], [2.26, 5.88, 6.95], [6.4, 7.91, 6.1]], "In": [[10.6, 7.94, 2.02], [0.76, 8.08, 4.98], [9.72, 2.01, 4.28], [4.23, 5.9, 9.08], [6.64, 0.62, 6.09], [5.68, 7.99, 10.72], [10.28, 5.31, 3.78], [2.1, 2.54, 8.7], [4.38, 2.86, 0.25], [7.17, 3.26, 1.27], [1.85, 3.04, 5.35], [3.85, 9.72, 5.42], [1.7, 0.21, 10.69], [9.07, 8.43, 7.23], [4.89, 3.14, 7.57], [5.97, 10.67, 1.73], [2.47, 5.83, 1.73], [4.77, 2.47, 3.94], [10.24, 3.64, 10.74], [4.18, 5.99, 4.99], [7.25, 4.42, 5.39], [9.97, 1.89, 7.86]], "O": [[2.03, 9.7, 4.45], [6.64, 6.8, 1.95], [5.58, 4.56, 0.73], [9.92, 8.95, 3.66], [9.06, 2.82, 1.93], [0.83, 2.11, 0.85], [0.74, 5.24, 0.41], [3.51, 4.02, 4.49], [10.03, 6.57, 5.61], [0.69, 3.57, 3.5], [10.58, 10.09, 0.52], [1.11, 6.65, 3.27], [9.97, 6.31, 8.4], [2.49, 7.15, 5.78], [0.85, 0.62, 8.64], [2.83, 9.86, 7.33], [2.28, 10.09, 1.75], [3.06, 2.29, 6.89], [8.17, 0.59, 4.43], [1.0, 4.75, 6.47], [5.57, 9.44, 6.81], [7.42, 7.21, 7.48], [8.09, 1.19, 7.54], [6.97, 9.26, 2.97], [9.25, 6.28, 2.31], [4.7, 8.89, 1.73], [8.47, 4.81, 10.73], [7.82, 8.91, 5.58], [9.23, 1.74, 10.04], [2.52, 1.64, 3.41], [0.15, 1.93, 5.98], [5.86, 10.09, 10.27], [3.28, 1.36, 10.03], [3.83, 6.86, 0.29], [4.3, 6.35, 2.92], [8.64, 4.43, 7.21], [6.25, 6.19, 5.41], [5.36, 1.83, 1.99], [2.13, 6.38, 8.6], [6.31, 4.11, 3.29], [8.58, 9.68, 8.96], [0.46, 8.73, 9.1], [4.9, 7.87, 8.76], [5.08, 8.16, 4.66], [7.86, 0.21, 0.9], [9.6, 7.63, 0.16], [6.04, 2.78, 5.83], [1.54, 7.69, 0.83], [0.0, 0.7, 2.99], [9.03, 3.92, 4.6], [5.56, 0.95, 8.1], [0.04, 9.29, 6.57], [2.96, 3.8, 1.6], [3.88, 5.21, 6.97], [7.3, 6.95, 10.23], [6.05, 4.73, 8.44], [3.07, 9.45, 10.07], [5.04, 0.49, 4.65], [6.42, 2.27, 10.34], [3.66, 3.87, 9.3], [0.26, 3.47, 8.79]], "Zr": [[0.65, 6.73, 9.82], [9.64, 0.98, 1.24], [7.74, 5.62, 8.72], [4.47, 9.91, 8.6], [7.32, 0.73, 9.46]]}}, "density": {"method": "The volume that VASP's r²SCAN+rVV10 gave after the learned potential's quench.", "known_error": "It was 4% from the measured density (root mean square) in 45 oxide glasses and dense films.", "g_per_cm3": 5.69}, "thermal_conductivity": {"method": "Calculated by the harmonic theory of Allen and Feldman, in r²SCAN+rVV10 without spin, by our plane-wave PAW DFT code. That relaxed the cell's atoms again at its volume, to 0.003 eV/Å, and found its force constants by perturbation theory, at 500 eV and Γ. They were interpolated to 4×4×4 wavevectors, with the long-ranged forces of the Born charges. A mode's diffusivity sums its couplings to the others by the heat flux, and we gave that sum's delta function a Gaussian's standard deviation of 1.1 meV, which is four spacings of the lower half of the modes. The modes have Bose–Einstein statistics, and the structure is frozen at every temperature. Anharmonicity, the long free paths of sound waves, any electrons' heat and a film's interfaces are left out.", "known_error": "It usually reads low, and it failed its check on films. For about 55 bulk oxide glasses at room temperature, it gave a median 0.8 of the measured value, and 0.65 to 1.1 for eight in ten. About a quarter of those were measured as diffusivities, which we multiplied by our own heat capacities. For 19 oxide and nitride films the median was 0.8 too, but that range was 0.5 to 1.6, and it predicted the changes between one laboratory's films no better than assuming none. In–Zn and In–Ga–Zn oxides read 0.45 to 0.75, and no oxide of Hf or Zr could be checked. Other temperatures are nearly unchecked, and the cold values can be much lower still, as Si₃N₄'s was at 100 K.", "at_300_k_w_per_m_k": 0.825, "along_x_y_and_z_at_300_k_w_per_m_k": [0.904, 0.755, 0.818], "by_temperature_w_per_m_k": {"100 K": 0.427, "150 K": 0.583, "200 K": 0.693, "250 K": 0.77, "300 K": 0.825, "400 K": 0.894, "500 K": 0.932, "600 K": 0.955}}, "dielectric_response": {"method": "Perturbation theory in r²SCAN+rVV10 by our DFT code, on a shifted 2×2×2 mesh, with the ions' part from the harmonic modes at Γ. One soft mode can dominate that part in a cell.", "known_error": "These weren't themselves checked against measurements. In 356 oxide cells both constants were a median 2% above those of a method in VASP, whose static constant erred by about 25% against measured oxides. That one was 1.6 to 1.8 times too high for five of nine films with much La or Zr, and only 0.4 to 0.6 of the four highest measured constants, those of Nb₂O₅, SrTa₂O₆, LaLuO₃ and a bismuth borate.", "electronic_dielectric_constant": 3.94, "static_dielectric_constant": 17.6, "mean_born_charges_e": {"Al": 2.82, "In": 3.28, "O": -2.14, "Zr": 4.86}}, "run_times": ["r²SCAN+rVV10 relaxation, perturbation theory with a field and Allen–Feldman sums in our DFT code (100 atoms): 542 s on 16 vCPUs (AMD EPYC)."]}